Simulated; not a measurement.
{"material": "Pd₃Pb on GaAs(001)", "family": "metallic compounds on III–V and II–VI semiconductors", "design": {"semiconductor": "GaAs", "face": "(001)", "contact": "Pd3Pb"}, "name": "Pd₃Pb on GaAs(001)", "semiconductor": "GaAs", "semiconductor_face": "(001)", "contact": "Pd3Pb", "contact_structure": "relaxed from COD 1538795", "contact_space_group": "Pm-3m", "spin": "none, so any magnetic order is left out", "terminating_element": null, "segregated_element": null, "method": "Periodic cells of alternating semiconductor and contact, each with two interfaces and its own orientation of the contact, which takes the strain. The learned potential PET-MAD chose each cell's endings and arrangement. Our DFT code then relaxed all but the semiconductor's middle in r²SCAN (PAW, 480 eV). A barrier joins r²SCAN's Fermi level to the bulk's HSE06 band edges through the electrostatic potential in that middle, with spin–orbit coupling in the valence edge. It and the interface energy are means of the cell's two interfaces. The interface energy is against the bulk semiconductor and the strained contact, whose strain energy is the learned potential's, at the chemical potentials given, which are in the middle of any range that is left free, and against the pure element for any added atoms. That with no reservoir has each cell at the potentials that favour it least, of those that the two crystals allow. A relaxation has settled once its forces are under 0.12 eV/Å and the next step promises under 0.03 eV, or once they are under 0.35 eV/Å and two steps have gained under 0.03 eV.", "check_against_measurements": {"summary": "This method failed its comparison with measurements on such contacts. Against 47 published barriers of cleanly laid contacts on III–V crystals, nearly all pure metals and two on an antimony-covered face, it was 0.30 eV off (root mean square), and 0.19 eV too low on average. The difference between two contacts on one crystal was 0.22 eV off, which is worse than the 0.17 eV of predicting none, though the difference between two semiconductors under one metal did beat that. These compounds, the ordered alloys and interface energies are unchecked. So these values are this method's, and aren't known to be a real contact's.", "properties": {}}, "notes": ["arsenic's chemical potential is against its layers as r²SCAN relaxed them, which lie much further apart than in grey arsenic", "every interface is clean and at 0 K; the search lets the outer 3 to 4 Å of each crystal mix, which for a reactive metal can take up most or all of the contact, as that may be only 11 Å thick", "the search is short and can miss the lowest arrangement, and the barriers have no image lowering or band bending", "the k-mesh is shifted to leave out the zone's centre, so states at a band's very edge aren't sampled; a negative barrier means that the Fermi level lies in the band, and its size is rough", "VASP supplied the band edges' small steps from the k-mesh to the true extrema, and the spin–orbit shift"], "caution": "Some of these results are doubtful; see the notes after them.", "electron_barrier_eV": 0.66, "hole_barrier_eV": 0.57, "hse06_band_gap_eV": 1.23, "interface_energy_J_per_m2": 0.35, "interface_energy_with_no_reservoir_J_per_m2": 0.81, "values_are": "means over the cells", "cells_without_a_result": 0, "barrier_standard_error_eV": 0.1, "barrier_standard_error_is": "from the 0.14 eV by which such a contact's cells usually scatter", "chemical_potentials_against_the_elements_eV": {"Ga": -0.45, "As": -0.45, "Pd": -0.22, "Pb": -0.65}, "cells": [{"contact_face": "(100)", "contact_strains_percent": [-1.5, -1.5], "area_angstrom2": 64.3, "formula": "As28Ga32Pb12Pd44", "electron_barrier_eV": 0.71, "hole_barrier_eV": 0.52, "interface_energy_J_per_m2": 0.23, "k_mesh": [4, 4, 1], "largest_force_eV_per_angstrom": 0.03, "relaxation_settled": true, "thickest_mixed_layer_angstrom": 0.0, "contact_atoms": 56, "contact_atoms_over_3.6_angstrom_from_the_semiconductors": 40, "structure_from_the_learned_potential": {"lattice_angstrom": [[8.019, 0.0, 0.0], [0.0, 8.019, 0.0], [-2.013, 2.019, 35.565]], "species": ["Pb", "Pb", "Pb", "Pd", "Pd", "Pd", "Pd", "Pb", "Pd", "Pd", "Pd", "Pd", "Pd", "Pd", "Pd", "Pd", "Ga", "Ga", "Ga", "Ga", "As", "As", "As", "As", "Ga", "Ga", "Ga", "Ga", "As", "As", "As", "As", "Ga", "Ga", "Ga", "Ga", "As", "As", "As", "As", "Ga", "Ga", "Ga", "Ga", "As", "As", "As", "As", "Ga", "Ga", "Ga", "Ga", "As", "As", "As", "As", "Ga", "Ga", "Ga", "Ga", "As", "As", "As", "As", "Ga", "Ga", "Ga", "Ga", "As", "As", "As", "As", "Ga", "Ga", "Ga", "Ga", "Pd", "Pd", "Pd", "Pd", "Pd", "Pd", "Pd", "Pd", "Pd", "Pd", "Pb", "Pb", "Pd", "Pd", "Pb", "Pb", "Pd", "Pd", "Pd", "Pd", "Pd", "Pd", "Pd", "Pd", "Pd", "Pb", "Pd", "Pb", "Pd", "Pb", "Pd", "Pb", "Pd", "Pd", "Pd", "Pd", "Pd", "Pd", "Pd", "Pd"], "cartesian_positions_angstrom": [[4.015, 4.0, -13.606], [4.015, 8.009, -13.604], [0.006, 4.0, -13.605], [6.021, 1.995, -13.662], [2.01, 1.995, -13.662], [6.02, 6.007, -13.662], [2.01, 6.007, -13.662], [0.006, 8.009, -13.603], [4.015, 1.995, -11.563], [4.015, 6.003, -11.563], [0.006, 1.994, -11.562], [0.006, 6.004, -11.562], [6.021, 3.999, -11.536], [2.01, 3.999, -11.536], [6.02, 8.008, -11.531], [2.011, 8.008, -11.531], [2.012, 1.998, -10.013], [6.019, 6.004, -10.013], [2.012, 6.004, -10.013], [6.019, 1.998, -10.013], [6.016, 8.01, -8.532], [2.006, 8.011, -8.532], [2.007, 4.001, -8.528], [6.016, 4.001, -8.528], [0.002, -0.002, -7.097], [4.011, -0.002, -7.097], [0.002, 4.008, -7.092], [4.011, 4.008, -7.091], [4.01, 6.015, -5.676], [4.01, 1.999, -5.676], [8.02, 6.015, -5.676], [8.02, 2.0, -5.676], [6.015, 2.005, -4.253], [6.015, 6.015, -4.253], [2.005, 2.005, -4.253], [2.005, 6.015, -4.253], [6.015, 4.01, -2.835], [6.015, 0.0, -2.835], [2.005, 4.01, -2.835], [2.005, 0.0, -2.835], [0.0, 0.0, -1.418], [0.0, 4.01, -1.418], [4.01, 0.0, -1.418], [4.01, 4.01, -1.418], [0.0, 2.005, 0.0], [0.0, 6.015, 0.0], [4.01, 2.005, 0.0], [4.01, 6.015, 0.0], [2.005, 6.015, 1.418], [2.005, 2.005, 1.418], [6.015, 6.015, 1.418], [6.015, 2.005, 1.418], [2.005, 0.0, 2.835], [2.005, 4.01, 2.835], [6.015, 0.0, 2.835], [6.015, 4.01, 2.835], [4.01, 4.01, 4.253], [4.01, 0.0, 4.253], [8.019, 4.01, 4.253], [8.019, 0.0, 4.253], [4.011, 6.014, 5.674], [4.012, 2.004, 5.674], [8.016, 6.014, 5.675], [8.015, 2.004, 5.675], [2.003, 6.017, 7.089], [6.013, 6.017, 7.094], [2.003, 2.007, 7.089], [6.013, 2.007, 7.094], [2.002, 8.021, 8.526], [2.002, 4.011, 8.526], [6.011, 8.021, 8.53], [6.011, 4.011, 8.53], [-0.004, 8.027, 10.011], [4.002, 0.007, 10.011], [4.003, 4.018, 10.011], [-0.004, 4.018, 10.011], [6.009, 0.007, 11.53], [6.009, 4.014, 11.531], [1.999, 0.004, 11.536], [1.999, 4.017, 11.536], [-0.004, 2.011, 11.559], [4.003, 2.011, 11.559], [4.005, 6.021, 11.56], [8.013, 6.021, 11.56], [8.013, 0.008, 13.66], [4.006, 0.008, 13.66], [6.01, 2.012, 13.602], [6.01, 6.022, 13.602], [4.006, 4.018, 13.66], [8.013, 4.018, 13.66], [2.0, 2.012, 13.603], [2.0, 6.022, 13.604], [2.002, 4.017, 15.705], [4.006, 2.013, 15.712], [2.002, 0.007, 15.705], [4.006, 6.022, 15.712], [6.012, 4.017, 15.706], [-0.004, 2.013, 15.712], [6.012, 0.008, 15.706], [-0.004, 6.022, 15.712], [4.006, 4.017, 17.783], [2.002, 2.011, 17.781], [4.006, 0.007, 17.783], [2.002, 6.021, 17.781], [-0.003, 4.017, 17.783], [6.011, 2.011, 17.781], [-0.003, 0.007, 17.783], [6.011, 6.021, 17.781], [2.003, 4.016, 19.853], [4.007, 2.011, 19.859], [2.003, 0.006, 19.853], [4.007, 6.021, 19.86], [6.013, 4.016, 19.853], [-0.003, 2.011, 19.859], [6.013, 0.006, 19.853], [-0.003, 6.021, 19.86]]}, "structure_relaxed_in_r2scan": {"lattice_angstrom": [[8.019, 0.0, 0.0], [0.0, 8.019, 0.0], [-2.013, 2.021, 35.545]], "species": ["Pb", "Pb", "Pb", "Pd", "Pd", "Pd", "Pd", "Pb", "Pd", "Pd", "Pd", "Pd", "Pd", "Pd", "Pd", "Pd", "Ga", "Ga", "Ga", "Ga", "As", "As", "As", "As", "Ga", "Ga", "Ga", "Ga", "As", "As", "As", "As", "Ga", "Ga", "Ga", "Ga", "As", "As", "As", "As", "Ga", "Ga", "Ga", "Ga", "As", "As", "As", "As", "Ga", "Ga", "Ga", "Ga", "As", "As", "As", "As", "Ga", "Ga", "Ga", "Ga", "As", "As", "As", "As", "Ga", "Ga", "Ga", "Ga", "As", "As", "As", "As", "Ga", "Ga", "Ga", "Ga", "Pd", "Pd", "Pd", "Pd", "Pd", "Pd", "Pd", "Pd", "Pd", "Pd", "Pb", "Pb", "Pd", "Pd", "Pb", "Pb", "Pd", "Pd", "Pd", "Pd", "Pd", "Pd", "Pd", "Pd", "Pd", "Pb", "Pd", "Pb", "Pd", "Pb", "Pd", "Pb", "Pd", "Pd", "Pd", "Pd", "Pd", "Pd", "Pd", "Pd"], "cartesian_positions_angstrom": [[4.014, 4.001, -13.576], [4.013, 8.011, -13.575], [0.004, 4.001, -13.576], [6.019, 1.996, -13.663], [2.009, 1.996, -13.663], [6.018, 6.007, -13.663], [2.009, 6.007, -13.663], [0.004, 8.011, -13.574], [4.013, 1.997, -11.548], [4.013, 6.006, -11.548], [0.004, 1.997, -11.547], [0.004, 6.006, -11.547], [6.019, 4.002, -11.534], [2.009, 4.002, -11.534], [6.018, 8.011, -11.53], [2.009, 8.011, -11.53], [2.009, 1.999, -9.996], [6.018, 6.006, -9.996], [2.009, 6.006, -9.996], [6.018, 1.999, -9.996], [6.016, 8.013, -8.53], [2.007, 8.013, -8.53], [2.007, 4.004, -8.527], [6.016, 4.004, -8.527], [0.002, -0.004, -7.109], [4.011, -0.004, -7.109], [0.002, 4.006, -7.105], [4.011, 4.006, -7.106], [4.01, 6.013, -5.681], [4.01, 2.001, -5.681], [8.02, 6.013, -5.681], [8.02, 2.001, -5.681], [6.015, 2.005, -4.253], [6.015, 6.015, -4.253], [2.005, 2.005, -4.253], [2.005, 6.015, -4.253], [6.015, 4.01, -2.835], [6.015, 0.0, -2.835], [2.005, 4.01, -2.835], [2.005, 0.0, -2.835], [0.0, 0.0, -1.418], [0.0, 4.01, -1.418], [4.01, 0.0, -1.418], [4.01, 4.01, -1.418], [0.0, 2.005, 0.0], [0.0, 6.015, 0.0], [4.01, 2.005, 0.0], [4.01, 6.015, 0.0], [2.005, 6.015, 1.418], [2.005, 2.005, 1.418], [6.015, 6.015, 1.418], [6.015, 2.005, 1.418], [2.005, 0.0, 2.835], [2.005, 4.01, 2.835], [6.015, 0.0, 2.835], [6.015, 4.01, 2.835], [4.01, 4.01, 4.253], [4.01, 0.0, 4.253], [8.019, 4.01, 4.253], [8.019, 0.0, 4.253], [4.008, 6.015, 5.681], [4.008, 2.006, 5.681], [8.016, 6.015, 5.681], [8.016, 2.006, 5.681], [2.002, 6.018, 7.106], [6.012, 6.018, 7.109], [2.002, 2.008, 7.106], [6.012, 2.008, 7.109], [2.001, 8.023, 8.527], [2.001, 4.013, 8.527], [6.011, 8.023, 8.53], [6.011, 4.013, 8.53], [-0.003, 8.025, 9.997], [4.004, 0.006, 9.997], [4.004, 4.016, 9.997], [-0.003, 4.016, 9.997], [6.01, 0.007, 11.532], [6.01, 4.016, 11.532], [2.0, 0.006, 11.536], [2.0, 4.017, 11.536], [-0.005, 2.011, 11.549], [4.004, 2.011, 11.549], [4.005, 6.021, 11.549], [8.014, 6.021, 11.55], [8.013, 0.007, 13.666], [4.005, 0.007, 13.666], [6.009, 2.012, 13.577], [6.009, 6.022, 13.577], [4.005, 4.017, 13.666], [8.013, 4.017, 13.666], [2.0, 2.012, 13.578], [2.0, 6.022, 13.578], [2.0, 4.017, 15.691], [4.005, 2.013, 15.702], [2.0, 0.008, 15.691], [4.005, 6.022, 15.702], [6.01, 4.017, 15.691], [-0.005, 2.013, 15.702], [6.01, 0.008, 15.691], [-0.005, 6.022, 15.702], [4.005, 4.018, 17.775], [2.0, 2.013, 17.774], [4.005, 0.008, 17.775], [2.0, 6.022, 17.774], [-0.004, 4.018, 17.775], [6.01, 2.013, 17.774], [-0.005, 0.008, 17.775], [6.01, 6.022, 17.774], [2.0, 4.017, 19.847], [4.005, 2.013, 19.857], [2.0, 0.008, 19.847], [4.005, 6.022, 19.858], [6.01, 4.017, 19.846], [-0.004, 2.013, 19.857], [6.01, 0.008, 19.846], [-0.004, 6.022, 19.858]]}}, {"contact_face": "(100)", "contact_strains_percent": [-1.5, -1.5], "area_angstrom2": 80.4, "formula": "As35Ga40Pb15Pd57", "electron_barrier_eV": 0.61, "hole_barrier_eV": 0.62, "interface_energy_J_per_m2": 0.46, "rough_electron_barriers_at_the_semiconductors_upper_and_lower_faces_from_the_field_in_its_middle_eV": [0.53, 0.69], "depth_of_the_deepest_atom_whose_bonding_differs_from_the_bulks_angstrom": 4.3, "k_mesh": [4, 4, 1], "largest_force_eV_per_angstrom": 0.068, "relaxation_settled": true, "thickest_mixed_layer_angstrom": 2.4, "contact_atoms": 72, "contact_atoms_over_3.6_angstrom_from_the_semiconductors": 37, "structure_from_the_learned_potential": {"lattice_angstrom": [[4.01, 8.019, 0.0], [-8.019, 4.01, 0.0], [2.027, -5.41, 35.564]], "species": ["Pd", "Pd", "Pb", "Pb", "Pb", "Pb", "Pb", "Pd", "Pd", "Pd", "Pd", "Pd", "Pd", "Pd", "Pd", "Pd", "Pd", "Pd", "Pd", "Ga", "Ga", "Ga", "Ga", "Pd", "Ga", "Pd", "Pd", "As", "As", "As", "As", "As", "Ga", "Ga", "Ga", "Ga", "Ga", "As", "As", "As", "As", "As", "Ga", "Ga", "Ga", "Ga", "Ga", "As", "As", "As", "As", "As", "Ga", "Ga", "Ga", "Ga", "Ga", "As", "As", "As", "As", "As", "Ga", "Ga", "Ga", "Ga", "Ga", "As", "As", "As", "As", "As", "Ga", "Ga", "Ga", "Ga", "Ga", "As", "As", "As", "As", "As", "Ga", "Ga", "Ga", "Ga", "Ga", "Pd", "As", "As", "As", "As", "As", "Pd", "Ga", "Pd", "Pd", "Pd", "Pd", "Ga", "Pd", "Pd", "Ga", "Ga", "Ga", "Pd", "Pd", "Pd", "Pb", "Pd", "Pd", "Pb", "Pb", "Pd", "Pb", "Pb", "Pd", "Pd", "Pd", "Pd", "Pd", "Pd", "Pd", "Pd", "Pd", "Pd", "Pd", "Pd", "Pb", "Pd", "Pb", "Pd", "Pb", "Pd", "Pb", "Pd", "Pb", "Pd", "Pd", "Pd", "Pd", "Pd", "Pd", "Pd", "Pd", "Pd", "Pd"], "cartesian_positions_angstrom": [[-4.954, 3.891, -13.99], [1.401, 8.706, -13.97], [-2.116, 3.53, -13.901], [-7.72, 4.306, -13.835], [1.048, 5.899, -13.8], [-1.384, 9.064, -13.826], [-4.529, 6.658, -13.731], [-4.123, 9.524, -13.8], [-1.688, 6.289, -13.809], [0.734, 3.099, -13.749], [-3.859, 2.312, -11.994], [-1.145, 1.934, -11.865], [2.479, 7.275, -11.849], [-3.337, 4.977, -11.786], [-5.605, 8.448, -11.605], [-2.939, 7.763, -11.651], [-0.412, 4.721, -11.546], [-6.011, 4.087, -11.449], [-0.229, 7.533, -11.436], [-3.542, 10.093, -11.196], [1.025, 2.464, -11.089], [-1.941, 6.075, -10.007], [1.266, 6.012, -9.988], [-1.437, 9.808, -9.919], [-2.665, 1.876, -9.877], [-4.942, 6.149, -9.846], [-0.065, 0.328, -9.706], [-5.775, 3.976, -8.802], [-2.004, 3.965, -8.617], [-5.997, 8.009, -8.602], [-2.014, 8.013, -8.453], [1.811, 7.924, -8.472], [-0.004, 3.911, -7.168], [-7.968, 4.009, -7.171], [-4.051, 8.072, -7.104], [-3.908, 4.068, -7.092], [-0.114, 7.995, -6.924], [-4.014, 2.05, -5.657], [-4.022, 6.055, -5.677], [-3.995, 10.062, -5.694], [0.007, 1.964, -5.696], [0.001, 5.919, -5.666], [2.005, 6.015, -4.253], [-2.005, 2.005, -4.253], [-2.005, 6.015, -4.253], [-2.005, 10.024, -4.253], [-6.015, 6.015, -4.253], [2.005, 8.019, -2.835], [-2.005, 4.01, -2.835], [-2.005, 8.019, -2.835], [-6.015, 4.01, -2.835], [2.005, 4.01, -2.835], [-4.01, 8.019, -1.418], [4.01, 8.019, -1.418], [0.0, 4.01, -1.418], [0.0, 8.019, -1.418], [-4.01, 4.01, -1.418], [-4.01, 10.024, 0.0], [0.0, 2.005, 0.0], [0.0, 6.015, 0.0], [-4.01, 2.005, 0.0], [-4.01, 6.015, 0.0], [-2.005, 6.015, 1.418], [-2.005, 10.024, 1.418], [-6.015, 6.015, 1.418], [2.005, 6.015, 1.418], [-2.005, 2.005, 1.418], [-2.005, 8.019, 2.835], [-6.015, 4.01, 2.835], [2.005, 4.01, 2.835], [2.005, 8.019, 2.835], [-2.005, 4.01, 2.835], [0.0, 4.01, 4.253], [0.0, 8.019, 4.253], [-4.01, 4.01, 4.253], [-4.01, 8.019, 4.253], [0.0, 0.0, 4.253], [-0.035, 6.016, 5.643], [-3.957, 2.005, 5.706], [-4.084, 6.006, 5.691], [-4.012, 10.02, 5.682], [0.008, 2.016, 5.708], [-2.045, 6.081, 7.028], [-1.972, 10.122, 7.074], [1.945, 5.93, 7.043], [-1.951, 1.986, 7.168], [-6.076, 5.988, 7.213], [-4.043, 6.866, 8.806], [-1.93, 8.115, 8.489], [2.182, 7.862, 8.562], [-1.93, 4.158, 8.624], [1.819, 4.063, 8.621], [-6.017, 3.984, 8.67], [0.077, 7.991, 9.8], [-3.998, 10.494, 9.763], [-3.97, 4.236, 9.961], [-2.081, 2.01, 9.866], [-1.827, 6.006, 10.471], [-0.04, 3.883, 10.182], [0.177, 1.601, 11.03], [-5.357, 8.66, 10.924], [-2.502, 8.704, 10.865], [-4.216, 6.428, 11.222], [-0.314, 10.077, 11.122], [0.554, 6.054, 11.235], [2.474, 7.692, 11.376], [-6.39, 3.619, 11.291], [-2.249, 3.714, 12.152], [-4.084, 10.084, 13.29], [-4.573, 7.36, 13.476], [-7.735, 4.87, 13.461], [0.596, 3.693, 13.318], [-1.707, 6.827, 13.312], [-1.329, 9.708, 13.396], [-2.511, 1.289, 13.495], [-4.81, 4.509, 13.474], [1.138, 6.476, 13.604], [2.72, 7.713, 15.556], [-0.139, 8.121, 15.498], [-3.703, 2.902, 15.478], [-6.514, 3.283, 15.506], [-6.139, 6.099, 15.485], [-0.912, 2.512, 15.47], [-0.534, 5.291, 15.48], [-3.302, 5.721, 15.474], [-2.917, 8.514, 15.487], [-5.723, 8.895, 15.557], [1.066, 6.525, 17.579], [-2.513, 1.298, 17.578], [-1.307, 9.719, 17.579], [-4.918, 4.494, 17.562], [-7.722, 4.916, 17.573], [0.686, 3.7, 17.557], [-2.126, 4.09, 17.565], [-1.718, 6.908, 17.566], [-4.506, 7.281, 17.58], [-4.113, 10.106, 17.566], [2.719, 7.728, 19.627], [-0.113, 8.139, 19.645], [-3.713, 2.894, 19.684], [-6.503, 3.295, 19.655], [-6.145, 6.09, 19.618], [-0.926, 2.49, 19.684], [-0.532, 5.286, 19.628], [-3.314, 5.69, 19.658], [-2.903, 8.516, 19.662], [-5.734, 8.912, 19.583]]}, "structure_relaxed_in_r2scan": {"lattice_angstrom": [[4.01, 8.019, 0.0], [-8.019, 4.01, 0.0], [2.045, -5.417, 35.568]], "species": ["Pd", "Pd", "Pb", "Pb", "Pb", "Pb", "Pb", "Pd", "Pd", "Pd", "Pd", "Pd", "Pd", "Pd", "Pd", "Pd", "Pd", "Pd", "Pd", "Ga", "Ga", "Ga", "Ga", "Pd", "Ga", "Pd", "Pd", "As", "As", "As", "As", "As", "Ga", "Ga", "Ga", "Ga", "Ga", "As", "As", "As", "As", "As", "Ga", "Ga", "Ga", "Ga", "Ga", "As", "As", "As", "As", "As", "Ga", "Ga", "Ga", "Ga", "Ga", "As", "As", "As", "As", "As", "Ga", "Ga", "Ga", "Ga", "Ga", "As", "As", "As", "As", "As", "Ga", "Ga", "Ga", "Ga", "Ga", "As", "As", "As", "As", "As", "Ga", "Ga", "Ga", "Ga", "Ga", "Pd", "As", "As", "As", "As", "As", "Pd", "Ga", "Pd", "Pd", "Pd", "Pd", "Ga", "Pd", "Pd", "Ga", "Ga", "Ga", "Pd", "Pd", "Pd", "Pb", "Pd", "Pd", "Pb", "Pb", "Pd", "Pb", "Pb", "Pd", "Pd", "Pd", "Pd", "Pd", "Pd", "Pd", "Pd", "Pd", "Pd", "Pd", "Pd", "Pb", "Pd", "Pb", "Pd", "Pb", "Pd", "Pb", "Pd", "Pb", "Pd", "Pd", "Pd", "Pd", "Pd", "Pd", "Pd", "Pd", "Pd", "Pd"], "cartesian_positions_angstrom": [[-4.948, 3.889, -13.98], [1.385, 8.721, -13.964], [-2.123, 3.549, -13.898], [-7.72, 4.308, -13.861], [1.034, 5.926, -13.818], [-1.385, 9.073, -13.827], [-4.55, 6.669, -13.77], [-4.127, 9.541, -13.825], [-1.724, 6.304, -13.822], [0.708, 3.123, -13.78], [-3.86, 2.327, -11.942], [-1.138, 1.918, -11.91], [2.465, 7.278, -11.828], [-3.363, 5.009, -11.79], [-5.611, 8.447, -11.642], [-2.958, 7.775, -11.643], [-0.4, 4.718, -11.556], [-5.999, 4.093, -11.423], [-0.239, 7.541, -11.43], [-3.544, 10.117, -11.224], [1.0, 2.486, -11.081], [-1.94, 6.048, -10.022], [1.26, 5.987, -9.987], [-1.478, 9.792, -9.904], [-2.576, 1.84, -9.888], [-4.983, 6.178, -9.82], [-0.049, 0.384, -9.675], [-5.775, 3.979, -8.782], [-1.979, 3.941, -8.592], [-5.977, 8.048, -8.532], [-2.009, 7.964, -8.436], [1.813, 7.89, -8.44], [0.015, 3.908, -7.151], [-7.94, 4.008, -7.179], [-4.034, 8.07, -7.084], [-3.914, 4.062, -7.104], [-0.104, 7.996, -6.922], [-4.016, 2.051, -5.656], [-4.013, 6.046, -5.67], [-3.993, 10.066, -5.684], [0.006, 1.96, -5.684], [-0.002, 5.922, -5.656], [2.005, 6.015, -4.253], [-2.005, 2.005, -4.253], [-2.005, 6.015, -4.253], [-2.005, 10.024, -4.253], [-6.015, 6.015, -4.253], [2.005, 8.019, -2.835], [-2.005, 4.01, -2.835], [-2.005, 8.019, -2.835], [-6.015, 4.01, -2.835], [2.005, 4.01, -2.835], [-4.01, 8.019, -1.418], [4.01, 8.019, -1.418], [0.0, 4.01, -1.418], [0.0, 8.019, -1.418], [-4.01, 4.01, -1.418], [-4.01, 10.024, 0.0], [0.0, 2.005, 0.0], [0.0, 6.015, 0.0], [-4.01, 2.005, 0.0], [-4.01, 6.015, 0.0], [-2.005, 6.015, 1.418], [-2.005, 10.024, 1.418], [-6.015, 6.015, 1.418], [2.005, 6.015, 1.418], [-2.005, 2.005, 1.418], [-2.005, 8.019, 2.835], [-6.015, 4.01, 2.835], [2.005, 4.01, 2.835], [2.005, 8.019, 2.835], [-2.005, 4.01, 2.835], [0.0, 4.01, 4.253], [0.0, 8.019, 4.253], [-4.01, 4.01, 4.253], [-4.01, 8.019, 4.253], [0.0, 0.0, 4.253], [-0.044, 6.018, 5.634], [-3.968, 2.012, 5.696], [-4.093, 5.999, 5.665], [-4.01, 10.023, 5.678], [0.018, 2.019, 5.694], [-2.065, 6.086, 7.023], [-1.967, 10.122, 7.091], [1.936, 5.944, 7.025], [-1.957, 2.01, 7.145], [-6.065, 5.989, 7.226], [-4.014, 6.864, 8.821], [-1.915, 8.108, 8.476], [2.2, 7.887, 8.5], [-1.898, 4.176, 8.597], [1.849, 4.068, 8.578], [-6.014, 3.993, 8.664], [0.091, 7.96, 9.79], [-4.015, 10.557, 9.759], [-3.952, 4.248, 9.955], [-2.078, 1.996, 9.819], [-1.822, 5.972, 10.523], [0.012, 3.87, 10.137], [0.116, 1.61, 11.063], [-5.335, 8.68, 10.899], [-2.509, 8.719, 10.838], [-4.213, 6.433, 11.236], [-0.315, 10.062, 11.086], [0.56, 6.031, 11.228], [2.451, 7.704, 11.398], [-6.376, 3.648, 11.265], [-2.216, 3.627, 12.114], [-4.091, 10.069, 13.332], [-4.582, 7.355, 13.488], [-7.743, 4.837, 13.47], [0.593, 3.682, 13.378], [-1.708, 6.853, 13.376], [-1.331, 9.713, 13.403], [-2.525, 1.276, 13.548], [-4.819, 4.506, 13.484], [1.141, 6.466, 13.604], [2.722, 7.688, 15.572], [-0.141, 8.11, 15.501], [-3.711, 2.906, 15.477], [-6.527, 3.281, 15.515], [-6.137, 6.096, 15.489], [-0.908, 2.494, 15.461], [-0.524, 5.282, 15.475], [-3.296, 5.721, 15.458], [-2.923, 8.514, 15.494], [-5.719, 8.886, 15.577], [1.053, 6.533, 17.578], [-2.505, 1.308, 17.591], [-1.3, 9.697, 17.568], [-4.913, 4.486, 17.569], [-7.716, 4.922, 17.568], [0.686, 3.698, 17.583], [-2.116, 4.092, 17.538], [-1.727, 6.899, 17.586], [-4.5, 7.28, 17.584], [-4.106, 10.105, 17.597], [2.713, 7.728, 19.62], [-0.106, 8.139, 19.662], [-3.717, 2.902, 19.677], [-6.505, 3.297, 19.645], [-6.142, 6.093, 19.627], [-0.931, 2.5, 19.677], [-0.522, 5.29, 19.636], [-3.314, 5.683, 19.664], [-2.897, 8.507, 19.674], [-5.721, 8.917, 19.591]]}}], "notes_on_the_results": {"notes": ["in 1 of its 2 cells the two crystals have mixed, so the interface isn't abrupt: the barrier there is that of the mixed layer found, and not of the contact's own crystal and face, and the interface energy includes the heat of that reaction, as far as this thin cell and short search let it go", "the search could add or remove atoms at the chemical potentials given, as if from a reservoir, and the interface energy includes what that gained; had the two crystals been their only source, with pure elements left over, the same cells would give 0.81 J/m², or less if those elements reacted in turn", "the calculated gap is 0.2 to 0.4 eV narrower than the measured one"]}, "run_times": ["structure search with the learned potential PET-MAD, 2 runs (116 to 147 atoms): 448 to 591 s each on 16 vCPUs (AMD EPYC, Intel Xeon).", "r²SCAN relaxation in our DFT code, 2 runs (116 to 147 atoms): 219 to 225 s each on 16 vCPUs (Intel Xeon).", "r²SCAN single point in our DFT code (116 atoms): 1,055 s on 16 vCPUs (Intel Xeon).", "r²SCAN single point in our DFT code (147 atoms): 184 s on 60 vCPUs (AMD EPYC)."]}